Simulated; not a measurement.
{"formula": "AgAuBi", "space_group": "F-43m", "property": "orbital make-up of the electronic states", "method": {"name": "r²SCAN, with Löwdin's projections of the states", "program": "our DFT code", "known_error": "In our tests on 61 crystals, our DFT code and VASP agreed within 0.05 eV on a centre and 1 point on a share nine times in ten, but another choice of orbitals often changes a share by 10 to 60% of itself, and typically moves a centre by 0.1 eV, or by 0.3 for an early metal's d and 0.7 for a metal's p."}, "notes": ["Our DFT code projects the states on free atoms' orbitals, made orthogonal by Löwdin's method, and our own script averages over energy, so counts and shares are approximate.", "A shell's centre is the mean energy of the middle 80% of its filled states, over all its element's atoms, and its marks are the means around their 10% and 90% points. Its count includes its share of the bonds, so a formally empty shell has one too.", "Energies are from the Fermi level, and states are counted down to −12 eV, or −17 for Bi 6s and Bi 6p. A shell may have gaps between its marks, so its centre is a mean and needn't be a level. Weight in a distant band can pull a mark far out, and the centre too.", "Densities of states are of both spins, and are converged to about 5%, except beside narrow peaks and in dips. Those at the Fermi level are averaged over about 0.1 eV, so beside a steep edge they take in its tail.", "The rest of the states lies in shells that aren't named, such as most elements' outer s, or in no orbital, as between the atoms. Most metals' empty p shells aren't projected on, so their neighbours' counts and shares take in part of that weight.", "These states are calculated without spin–orbit coupling, which would split Au 5d and Bi 6p."], "values": {"filled_shells": {"Ag 4d": {"electrons_per_atom": 9.9, "centre_eV": -4.41, "lower_mark_eV": -5.6, "upper_mark_eV": -3.3}, "Au 5d": {"electrons_per_atom": 9.7, "centre_eV": -4.88, "lower_mark_eV": -5.9, "upper_mark_eV": -3.2}, "Bi 6s": {"electrons_per_atom": 1.9, "centre_eV": -11.14, "lower_mark_eV": -12.0, "upper_mark_eV": -4.5}, "Bi 6p": {"electrons_per_atom": 3.5, "centre_eV": -3.21, "lower_mark_eV": -6.2, "upper_mark_eV": -0.5}}, "states_at_the_fermi_level_per_eV_per_atom": 0.32, "mean_states_per_eV_per_atom_in_ranges_from_the_fermi_level": {"−1.5 to 0 eV": 0.37, "−0.3 to 0 eV": 0.34, "0 to 0.3 eV": 0.32, "0 to 1.5 eV": 0.29}, "shares_at_the_fermi_level_percent": {"Bi 6p": 64, "Au 5d": 10, "Ag 4d": 6, "Bi 6s": 1, "the rest": 19}, "states_at_the_fermi_level_per_eV_per_atom_of_its_element": {"Ag 4d": 0.06, "Au 5d": 0.093, "Bi 6s": 0.012, "Bi 6p": 0.62}}, "structure": {"cell": {"a": 6.622}, "sites": [["Ag", "4a", 0, 0, 0], ["Au", "4c", 0.25, 0.25, 0.25], ["Bi", "4b", 0.5, 0.5, 0.5]], "relaxed_in": "r²SCAN", "starting_structure": "a calculated one from the Alexandria database"}, "ground_state": {"method": "r²SCAN", "program": "our DFT code", "energy_above_hull_meV_per_atom": 71, "magnetic_order": "none"}, "notes_on_the_results": {"notes": ["Within 1.5 eV of the Fermi level the density of states, per eV and atom and averaged over about 0.1 eV, is highest (0.39) at the lower end of that range. Within 1.5 eV of the Fermi level it is lowest (0.25) at +1.15 eV."]}, "run_times": {"this_property": ["Our DFT code, r²SCAN single point with density of states (3 atoms, 9×9×9 k-mesh, 17×17×17 k-mesh for the density of states): 19 s on 4 vCPUs (Intel Xeon)."]}}